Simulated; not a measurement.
{"formula": "Hf2PdAg3", "space_group": "P4mm", "property": "relaxed structure and formation energy", "method": {"name": "r²SCAN", "program": "dft", "known_error": "On alloys and other crystals with few anions or none in our tests, it missed measured formation enthalpies by 0.05 eV per atom and volumes by 1.5% on average. Its competing phases and elements may have used any of our builds. Put on one zero, their energies agreed within 0.13 meV per atom in nine of ten, but about one magnetic run in fifty ended in another state."}, "notes": ["A learned potential took the relaxation's first steps, and DFT finished it. No distortion of lower symmetry was looked for, except any that an order of spins or orbitals brings, so the crystal may be unstable against one.", "The values with spin–orbit coupling rest on a further run, with no atom moved and the spins started along c. All the others leave it out.", "The hull is built from a list of measured and predicted phases of these elements, in the same method. Most of those were relaxed by a learned potential and then loosely by DFT, which in a few left the potential's cell as it was.", "In our tests the cohesive energies of 22 transition metals missed by 0.4 eV per atom on average, and a compound carries its elements' errors in proportion.", "The states at the Fermi level are averaged over about 0.1 eV.", "A label such as Hf1 counts that element's sites, in the structure's order.", "The formation energy is relative to hcp Hf, fcc Pd (ferromagnetic in r²SCAN, unlike the real metal; the moments lower that metal by about 10 meV per Pd atom) and fcc Ag.", "Our list of phases has no other structure of this formula, so none was compared.", "r²SCAN can give a metal moments that are too large, or that the real one lacks, and can choose the wrong order."], "caution": "Some of these results are doubtful; see the notes after them.", "values": {"formation_energy_eV_per_atom": -0.243, "energy_above_hull_meV_per_atom": 40, "cohesive_energy_eV_per_atom": 4.48, "band_gap_eV": 0.0, "states_at_fermi_level_per_eV_per_atom": 0.26, "unenhanced_sommerfeld_coefficient_mJ_per_K2_per_mol_of_atoms": 0.62, "density_g_per_cm3": 12.12, "volume_Å3_per_atom": 17.97, "magnetic_order": "antiferromagnetic", "kind_of_order_is_decided_in_this_method": false, "net_moment_μB_per_formula_unit": 0.0, "formation_energy_with_spin_orbit_eV_per_atom": -0.245, "band_gap_with_spin_orbit_eV": 0.0, "states_at_fermi_level_with_spin_orbit_per_eV_per_atom": 0.27, "dimensions_of_bonding": 3, "is_polar": true, "nearest_neighbours_Å": {"Hf–Pd": 2.8, "Hf–Ag": 2.81, "Ag–Ag": 2.85}, "neighbours": {"Hf1": "9 Ag (4 at 2.87, 4 at 2.92 and 1 at 2.97 Å), 1 Pd at 2.95 Å and 4 Hf at 3.50 Å", "Hf2": "4 Pd at 2.80 Å, 6 Ag (1 at 2.81, 4 at 2.94 and 1 at 3.00 Å) and 4 Hf at 3.50 Å", "Pd": "5 Hf (4 at 2.80 and 1 at 2.95 Å) and 5 Ag (4 at 2.89 and 1 at 2.91 Å)", "Ag1": "4 Ag at 2.85 Å, 1 Pd at 2.91 Å and 5 Hf (4 at 2.94 and 1 at 2.97 Å)", "Ag2": "5 Hf (1 at 2.81 and 4 at 2.87 Å), 4 Pd at 2.89 Å and 1 Ag at 3.01 Å", "Ag3": "5 Ag (4 at 2.85 and 1 at 3.01 Å) and 5 Hf (4 at 2.92 and 1 at 3.00 Å)"}, "shortest_distances_of_other_pairs_Å": {"Pd–Pd": 3.5}, "lowest_mixture_of_other_formulas": [{"formula": "HfPdAg", "space_group": "Cmcm", "share_of_atoms": 0.5, "formation_energy_eV_per_atom": -0.493, "structure_is_from": "OQMD"}, {"formula": "HfAg", "space_group": "P4/nmm", "share_of_atoms": 0.333, "formation_energy_eV_per_atom": -0.11, "structure_is_from": "the Materials Project"}, {"formula": "Ag", "share_of_atoms": 0.167}], "energy_above_that_mixture_meV_per_atom": 40}, "structure": {"cell": {"a": 3.496, "c": 8.822}, "sites": [["Hf", "1a", 0, 0, 0], ["Hf", "1b", 0.5, 0.5, 0.4841], ["Pd", "1a", 0, 0, 0.3344], ["Ag", "1a", 0, 0, 0.6636], ["Ag", "1b", 0.5, 0.5, 0.1655], ["Ag", "1b", 0.5, 0.5, 0.824]], "relaxed_in": "r²SCAN", "before_relaxation": {"source": "a calculated one from the Open Quantum Materials Database", "space_group": "P4mm", "cell": {"a": 3.519, "c": 8.824}, "sites": [["Hf", "1a", 0, 0, 0], ["Hf", "1b", 0.5, 0.5, 0.4832], ["Pd", "1a", 0, 0, 0.3326], ["Ag", "1a", 0, 0, 0.6627], ["Ag", "1b", 0.5, 0.5, 0.1636], ["Ag", "1b", 0.5, 0.5, 0.8254]]}}, "notes_on_the_results": {"notes": ["The magnetic order is undecided, since the lowest states are too close to rank with confidence.", "Its electrons could fill whole bands, but these overlap the next by at least 1.79 eV."]}, "run_times": {"relaxation_and_ground_state": ["The learned potential PET-MAD, first guess at the structure, which DFT may not use (6 atoms): 10 s on 4 vCPUs (AMD EPYC).", "r²SCAN single point, 10 runs: from 12 s (6 atoms, 100 k-points, spin-polarised) to 68 s (12 atoms, 192 k-points, spin-polarised, light settings) on 4 vCPUs (AMD EPYC), summing to 5.5 min.", "r²SCAN single point, 2 runs (12 atoms, spin-polarised): 23 s (392 k-points) and 30 s (256 k-points, light settings) on 16 vCPUs (AMD EPYC).", "r²SCAN relaxation, 3 runs (spin-polarised): from 14 s (6 atoms, 384 k-points, 5 steps) to 42 s (12 atoms, 392 k-points, 4 steps) on 16 vCPUs (AMD EPYC), summing to 80 s.", "r²SCAN single point with band energies (12 atoms, 392 k-points, bands at 130 k-points, spin-polarised): 66 s on 16 vCPUs (AMD EPYC).", "r²SCAN single point with density of states (12 atoms, 98 k-points, 784-point k-mesh for the density of states, spin-polarised): 26 s on 16 vCPUs (AMD EPYC).", "r²SCAN+SOC single point with density of states (12 atoms, 98 k-points, 784-point k-mesh for the density of states): 36 s on 16 vCPUs (AMD EPYC).", "Together these used 92 vCPU-minutes."]}}